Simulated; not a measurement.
{"formula": "ZnS", "space_group": "P6_3mc", "property": "point defect", "of": {"defect": "F on S's site", "site": ["S", "2b", "1/3", "2/3", 0.8438]}, "method": {"name": "HSE06 supercell at one k-point, with the atoms held where r²SCAN left them after a search in PBEsol, and corrected for its size", "program": "VASP 6.6.1, with our DFT code for the band gap and the permittivities, and pydefect 0.10.1 for the correction", "known_error": "Twenty donors' levels were 0.13 eV from measured ones on average, but the eight deeper than 0.1 eV were 0.3 off and the worst 1.2."}, "notes": ["Only the nearest neighbours are listed, so longer bonds may be left out.", "The remaining notes are on the crystal's structure and ground state.", "The gap in r²SCAN is typically 20 to 30% too narrow, by our tests."], "caution": "Some of these results are doubtful; see the notes after them.", "values": {"host_band_gap_eV": 3.39, "stable_charges": [1, -1], "transition_levels": [{"charges": "+1/-1", "above_valence_band_eV": 2.64, "below_conduction_band_eV": 0.75}]}, "structure": {"cell": {"a": 3.81, "c": 24.913}, "sites": [["Zn", "2a", 0, 0, 0], ["Zn", "2b", "1/3", "2/3", 0.1249], ["Zn", "2b", "1/3", "2/3", 0.3751], ["Zn", "2b", "1/3", "2/3", 0.75], ["S", "2a", 0, 0, 0.0937], ["S", "2b", "1/3", "2/3", 0.2186], ["S", "2b", "1/3", "2/3", 0.4688], ["S", "2b", "1/3", "2/3", 0.8438]], "relaxed_in": "r²SCAN", "starting_structure": "a measured one from the Crystallography Open Database"}, "ground_state": {"method": "r²SCAN", "program": "our DFT code", "energy_above_hull_meV_per_atom": 0, "magnetic_order": "none"}, "notes_on_the_results": {"notes": ["Charges from +1 to −1 were calculated, in a supercell of 112 atoms whose images lie 10.1 Å apart. There, at one mean-value k-point, away from Γ, VASP relaxed twelve defect structures with PBEsol, and then, with r²SCAN, the best at each charge that the defect held. A relaxation stops, often at its first step in the second functional, once it is predicted to gain under 4 meV more in the first or 8 meV in the second, and that gain is counted. One that runs out of steps may have up to 50 meV left. The size correction (after Kumagai and Oba) uses a static permittivity of 8.5 to 8.6 by axis. Of three sites it is on the one that is lowest at a charge of +1, by 0.02 and 0.05 eV in PBEsol. Its other charges were started only there, and on another site its levels may differ. Of the four sites that S has, only three were calculated.", "VASP then ran HSE06 on four of the defect's structures and on the perfect cell, with the atoms held. Those are the states that were stable in r²SCAN or might become so, and the hybrid hasn't tested any other charge. The valence-band top is the perfect cell's highest level, moved by r²SCAN's step from its k-point to the true top, and the gap of 3.4 eV is HSE06's by our DFT code.", "As the Fermi level rises through the gap, the defect's charge goes from +1 to −1. (+1/−1) lies 2.64 eV above the valence-band top and 0.75 eV below the conduction-band bottom. It takes more than one electron at once (negative U), and there the charge 0 lies 0.27 eV higher.", "Counting from the valence-band top, the study from r²SCAN's energies, in the same gap, has (+1/−1) at 2.55 eV.", "At a charge of +1, it has 2 Zn at 2.07 to 2.10 Å, where S had 4 Zn at 2.33 Å (of which 2 Zn are now 2.75 to 3.11 Å away), and lies 0.4 Å off the site. At a charge of −1, it has 2 Zn at 1.98 Å, where S had 4 Zn at 2.33 Å (of which 2 Zn are now 2.69 to 2.78 Å away), and lies 1.0 Å off the site, and 2 Zn atoms have moved 0.7 Å towards the defect's site.", "HSE06 often makes so wide a gap too narrow, by a few tenths of an eV or, in the widest, by over 2 eV, so levels may lie further from one edge or both than is given, and one just inside the true gap may be missed.", "Another form of this crystal is 1 meV per atom lower, so this one may be unstable to a distortion that this supercell can't hold."]}, "run_times": {"this_property": ["Our DFT code, r²SCAN single point (16 atoms, 36 k-points): 8 s on 4 vCPUs (Intel Xeon 6975P-C).", "Our DFT code, HSE06 single point (16 atoms, 36 k-points): 28 s on 16 vCPUs (AMD EPYC).", "Our DFT code, r²SCAN single point with band energies (16 atoms, 128 k-points, bands at 4 k-points): 19 s on 4 vCPUs (Intel Xeon 6975P-C).", "Our DFT code, r²SCAN DFPT Γ-point phonons, permittivity and Born charges with their ground state (16 atoms, 98 k-points, further k-points of its own for the field's response): 97 s on 16 vCPUs (AMD EPYC).", "pydefect, finite-size charge corrections, 21 runs: 2 to 4 s each on 4 vCPUs, summing to 66 s.", "Its runs, timed or not, include those on the perfect crystal, and the semilocal search for the defect's structures."]}}